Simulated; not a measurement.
{"material": "amorphous SiO₂/largely crystalline HfO₂ with an oxide layer of 50% Ge and 50% In", "family": "dipole layers between amorphous silica and largely crystalline hafnia", "design": {"dopant": "In", "codopant": "Ge", "share": 50}, "added_cations_1e14_per_cm2": {"Ge": 3.63, "In": 3.63}, "method": "Learned potentials made this structure. NEP89 quenched the two films, and PET-MAD relaxed them, and then, with every mass set to 25 u, melted the middle of the stack at 5000 K, held it at 3200 K for 4.5 ps, cooled it to 1400 K in 9 ps and then to 100 K, and relaxed it. r²SCAN at 500 eV (PAW, Γ point, dipole correction) then relaxed it for up to 12 steps, towards 0.12 eV/Å. Atoms tagged 0 stayed where the potentials put them, and those tagged 2 moved as one body. The undoped stacks' and crystalline oxides' values were calculated beforehand in the DFT code, with the same PAW files. A threshold shift is the vacuum step of a blank, which is the same stack with a layer of HfO₂, less this stack's.", "check_against_measurements": "This method missed its check: for six elements, differences between mean shifts were 0.32 V off, where 0.25 was allowed and predicting no change gives 0.44. That supports a large change's direction, and not its size. The other quantities are unchecked. No measured shift was compared for Ge. No measured shift was compared for In.", "limits": "There is no silicon channel, gate metal or fixed charge, and the layer was put at the interface by hand. The potentials have no explicit long-range electrostatics. PET-MAD's energies favour large dipoles more than r²SCAN's do, so it probably exaggerates differences between layers. The slab's free faces can set its gap. The melt's height is fixed by an assumed volume for each oxide, which the added thickness mostly repeats.", "note": "This is one small glass. Its step scatters from glass to glass by 0.6 to 1.2 V, depending on the layer, so only the mean of many is a prediction. A state's shares are as the DFT code divides it among the atoms, and another division would give other shares.", "zero_of_the_shifts": "The blank only adds HfO₂ to HfO₂, which should shift nothing, yet its vacuum step lies 0.26 ± 0.05 V from that of the stack with no layer, for an unknown cause. So the zero of these shifts is unsure by about that much, and those from the blank were mostly more negative than the measured ones. This layer's mean shift is negative from the blank and positive from the stack with no layer, so the calculation doesn't show which way it moves a threshold.", "threshold_shift_of_all_cells_V": {"mean": -0.031, "standard_error": 0.067, "cells": 126, "mean_from_the_stack_with_no_layer": 0.234}, "r2SCAN": {"vacuum_step_hafnia_less_silica_eV": -1.339, "slab_gap_eV": 3.053, "highest_filled_state_shares": {"O": 0.95, "Si": 0.0, "Hf": 0.05, "In": 0.0, "Ge": 0.0}, "lowest_empty_state_shares": {"O": 0.56, "Si": 0.03, "Hf": 0.05, "In": 0.31, "Ge": 0.05}, "threshold_shift_V": -0.186, "largest_force_left_eV_per_angstrom": 0.07, "dopants": {"Ge": {"effective_coordination_number": 4.02, "oxygen_bond_angstrom": 1.768, "share_of_its_oxygens_on_Si": 0.25, "share_of_its_oxygens_on_Hf": 0.5}, "In": {"effective_coordination_number": 3.84, "oxygen_bond_angstrom": 2.081, "share_of_its_oxygens_on_Si": 0.5, "share_of_its_oxygens_on_Hf": 0.31}}, "Si_O_Si_bridges": 41, "oxygens_on_one_Si": 14, "O_O_bonds": 0}, "structure_from_the_learned_potentials": {"cell_angstrom": [10.5, 10.5, 29.0], "elements": "O Si Si O O O Si O O O O Si O Si Si O Si Si O O O Si Si O O O O O O O O O Si O O O Si Si O O O Si O O O O Si O Si O Si O O O O Si O O Si Si O O Si Si O O Si O Si O O O Hf O O Hf O O Hf O O O Hf Hf Hf O O Hf O O Hf O O Hf O O O Hf O O O O O O Hf Hf O O O O O O O O O O O Hf Hf O O O O O O Hf Hf O O Hf O O Hf Hf Hf O O O O Hf O Hf Hf Hf O In O Ge O Ge O O O O O O O In In Ge O O Ge In O O", "tags": "1101111001111010111110111011011110010100000000110000011001111100100100001221221122211221221112221111111221112112122212211121221222112222211112211111111111111111111111", "positions_angstrom": [[1.533, 2.536, 9.529], [1.655, 8.012, 9.347], [0.545, 3.571, 8.779], [0.667, 3.104, 11.908], [10.492, 4.666, 9.8], [8.6, 3.728, 11.909], [5.11, 1.616, 11.881], [4.433, 6.752, 5.192], [5.133, 9.379, 5.688], [8.753, 9.754, 10.744], [4.846, 5.491, 9.432], [10.05, 6.083, 10.426], [9.161, 0.866, 13.005], [8.955, 9.348, 6.829], [0.039, 9.575, 16.79], [5.259, 4.156, 5.248], [0.625, 3.679, 15.268], [9.298, 9.943, 12.259], [2.091, 3.22, 14.775], [4.931, 1.161, 10.3], [2.99, 6.126, 13.065], [8.358, 6.497, 8.082], [1.797, 9.63, 11.893], [6.541, 2.383, 11.916], [3.967, 2.659, 12.357], [4.256, 7.725, 7.629], [8.654, 6.453, 9.688], [10.175, 5.718, 12.021], [6.817, 6.023, 8.006], [5.331, 0.301, 12.806], [8.255, 8.899, 13.085], [2.774, 9.027, 13.037], [5.938, 0.265, 9.389], [9.848, 2.943, 7.805], [9.446, 10.3, 8.043], [0.273, 9.282, 12.362], [4.066, 5.213, 5.626], [0.908, 1.874, 10.886], [5.896, 3.523, 7.658], [5.955, 1.586, 5.733], [10.474, 4.151, 5.515], [6.244, 3.152, 6.112], [1.408, 8.662, 7.866], [2.59, 8.597, 5.625], [10.284, 9.016, 5.903], [8.441, 7.936, 7.402], [7.056, 3.844, 11.486], [10.008, 1.314, 10.242], [6.064, 0.06, 6.346], [7.864, 3.404, 5.926], [1.165, 8.214, 6.332], [2.559, 4.74, 5.178], [1.379, 4.453, 7.682], [7.443, 0.949, 9.31], [1.779, 0.749, 11.65], [1.242, 4.994, 6.13], [0.971, 6.608, 6.161], [2.574, 6.686, 9.269], [10.034, 4.128, 12.431], [8.924, 0.347, 9.508], [6.036, 9.273, 10.026], [7.017, 4.057, 9.876], [9.262, 3.897, 6.59], [3.867, 6.323, 8.419], [2.223, 9.076, 10.417], [5.434, 0.229, 7.846], [4.122, 8.143, 6.031], [0.355, 7.42, 10.076], [6.134, 4.733, 8.72], [9.126, 5.378, 7.232], [7.634, 10.082, 6.189], [3.843, 5.244, 7.225], [5.394, 5.316, 16.444], [5.476, 7.704, 22.005], [5.475, 10.428, 21.811], [0.189, 2.227, 18.256], [8.976, 7.704, 22.003], [7.228, 5.218, 23.766], [10.476, 6.661, 16.948], [9.111, 3.631, 18.445], [8.978, 10.427, 21.812], [0.225, 2.777, 23.816], [8.976, 3.925, 23.393], [8.788, 5.213, 19.699], [7.361, 2.541, 18.538], [3.725, 5.218, 23.766], [8.974, 2.453, 22.003], [3.193, 7.778, 17.456], [3.725, 8.026, 23.818], [7.225, 2.776, 23.822], [9.127, 10.129, 19.687], [0.208, 1.252, 20.132], [8.843, 6.445, 18.061], [8.977, 9.174, 23.395], [0.226, 8.026, 23.818], [0.227, 10.469, 23.769], [9.278, 8.923, 17.626], [2.009, 5.302, 19.729], [1.142, 8.399, 16.581], [5.641, 9.4, 17.655], [7.123, 6.394, 20.089], [0.334, 9.167, 19.864], [1.796, 6.513, 18.068], [0.225, 5.219, 23.766], [1.976, 3.924, 23.393], [7.352, 8.118, 17.568], [3.769, 6.324, 20.256], [5.373, 1.537, 18.224], [7.226, 10.467, 23.769], [3.842, 0.991, 20.169], [6.255, 4.264, 17.829], [8.978, 5.178, 21.809], [7.14, 3.832, 20.072], [1.977, 10.427, 21.812], [5.476, 5.178, 21.81], [5.476, 2.453, 22.006], [7.342, 9.089, 19.47], [5.476, 3.925, 23.393], [7.225, 6.589, 22.293], [0.691, 0.197, 17.675], [1.171, 3.792, 18.918], [0.156, 6.051, 20.193], [1.976, 2.452, 22.004], [7.084, 1.104, 20.117], [3.726, 2.777, 23.819], [3.726, 1.338, 22.294], [5.473, 5.2, 19.702], [7.226, 8.026, 23.82], [1.975, 5.178, 21.81], [1.976, 9.174, 23.394], [3.893, 3.812, 19.7], [9.397, 7.282, 15.325], [0.225, 6.588, 22.292], [5.477, 9.174, 23.395], [0.224, 1.338, 22.293], [1.975, 7.704, 22.002], [3.726, 10.468, 23.77], [2.309, 1.587, 18.336], [0.587, 5.026, 16.113], [1.891, 10.414, 19.633], [3.292, 9.181, 18.862], [7.225, 1.338, 22.295], [3.725, 6.589, 22.292], [5.564, 10.359, 19.583], [6.712, 6.698, 16.32], [4.321, 4.634, 12.734], [4.6, 6.375, 17.937], [3.669, 2.855, 15.458], [6.238, 5.004, 12.219], [3.628, 7.61, 13.716], [3.643, 7.533, 15.508], [3.763, 3.502, 17.108], [5.317, 7.698, 13.294], [7.32, 1.871, 16.123], [8.844, 1.106, 18.297], [9.857, 10.03, 15.34], [10.447, 2.442, 16.119], [5.997, 9.052, 12.01], [8.927, 1.552, 14.906], [3.79, 2.428, 18.634], [7.291, 9.272, 15.743], [4.102, 1.192, 15.409], [8.646, 8.716, 14.792], [5.829, 0.42, 16.151], [10.042, 3.831, 14.048], [4.732, 4.165, 14.833]]}, "structure_after_r2SCAN": {"cell_angstrom": [10.5, 10.5, 29.0], "elements": "O Si Si O O O Si O O O O Si O Si Si O Si Si O O O Si Si O O O O O O O O O Si O O O Si Si O O O Si O O O O Si O Si O Si O O O O Si O O Si Si O O Si Si O O Si O Si O O O Hf O O Hf O O Hf O O O Hf Hf Hf O O Hf O O Hf O O Hf O O O Hf O O O O O O Hf Hf O O O O O O O O O O O Hf Hf O O O O O O Hf Hf O O Hf O O Hf Hf Hf O O O O Hf O Hf Hf Hf O In O Ge O Ge O O O O O O O In In Ge O O Ge In O O", "tags": "1101111001111010111110111011011110010100000000110000011001111100100100001221221122211221221112221111111221112112122212211121221222112222211112211111111111111111111111", "positions_angstrom": [[1.53, 2.552, 9.552], [1.639, 8.016, 9.345], [0.545, 3.571, 8.779], [0.6, 3.118, 11.92], [10.503, 4.675, 9.794], [8.555, 3.729, 11.734], [5.045, 1.647, 11.882], [4.433, 6.752, 5.192], [5.133, 9.379, 5.688], [8.773, 9.719, 10.631], [4.842, 5.491, 9.433], [10.029, 6.081, 10.413], [8.996, 0.862, 12.87], [8.955, 9.348, 6.829], [-0.308, 9.556, 16.629], [5.259, 4.156, 5.248], [0.315, 3.687, 15.169], [9.196, 9.929, 12.173], [1.753, 3.257, 14.596], [4.95, 1.194, 10.302], [2.886, 6.166, 12.782], [8.358, 6.497, 8.082], [1.691, 9.647, 11.89], [6.462, 2.433, 12.026], [3.856, 2.683, 12.233], [4.256, 7.725, 7.629], [8.627, 6.428, 9.687], [10.12, 5.731, 12.007], [6.817, 6.023, 8.006], [5.244, 0.342, 12.842], [8.078, 8.902, 12.926], [2.662, 9.061, 13.04], [5.939, 0.29, 9.384], [9.848, 2.943, 7.805], [9.446, 10.3, 8.043], [0.17, 9.287, 12.357], [4.066, 5.213, 5.626], [0.862, 1.899, 10.893], [5.896, 3.523, 7.658], [5.955, 1.586, 5.733], [10.474, 4.151, 5.515], [6.244, 3.152, 6.112], [1.408, 8.662, 7.866], [2.59, 8.597, 5.625], [10.284, 9.016, 5.903], [8.441, 7.936, 7.402], [6.99, 3.855, 11.474], [9.973, 1.359, 10.216], [6.064, 0.06, 6.346], [7.864, 3.404, 5.926], [1.165, 8.214, 6.332], [2.559, 4.74, 5.178], [1.379, 4.453, 7.682], [7.436, 0.981, 9.302], [1.7, 0.762, 11.667], [1.242, 4.994, 6.13], [0.971, 6.608, 6.161], [2.589, 6.708, 9.285], [9.933, 4.138, 12.363], [8.916, 0.374, 9.476], [6.016, 9.307, 10.034], [6.938, 3.989, 9.868], [9.262, 3.897, 6.59], [3.867, 6.323, 8.419], [2.153, 9.099, 10.423], [5.434, 0.229, 7.846], [4.122, 8.143, 6.031], [0.327, 7.408, 10.029], [6.134, 4.733, 8.72], [9.126, 5.378, 7.232], [7.634, 10.082, 6.189], [3.843, 5.244, 7.225], [5.001, 5.358, 16.247], [5.016, 7.685, 21.792], [5.015, 10.408, 21.599], [-0.231, 2.221, 18.085], [8.516, 7.685, 21.791], [6.768, 5.199, 23.553], [10.13, 6.664, 16.83], [8.686, 3.599, 18.286], [8.518, 10.408, 21.599], [-0.235, 2.758, 23.603], [8.516, 3.906, 23.18], [8.334, 5.202, 19.485], [6.922, 2.521, 18.339], [3.265, 5.199, 23.554], [8.514, 2.434, 21.791], [2.862, 7.79, 17.307], [3.265, 8.007, 23.606], [6.766, 2.757, 23.609], [8.699, 10.116, 19.482], [-0.227, 1.24, 19.94], [8.438, 6.429, 17.857], [8.517, 9.155, 23.182], [-0.234, 8.007, 23.605], [-0.233, 10.45, 23.556], [8.92, 8.87, 17.42], [1.587, 5.273, 19.528], [0.827, 8.413, 16.431], [5.21, 9.379, 17.376], [6.674, 6.391, 19.869], [-0.094, 9.155, 19.679], [1.456, 6.542, 17.918], [-0.235, 5.2, 23.554], [1.517, 3.905, 23.18], [6.962, 8.095, 17.369], [3.325, 6.318, 20.045], [4.937, 1.518, 17.997], [6.766, 10.448, 23.556], [3.401, 0.997, 19.966], [5.85, 4.259, 17.608], [8.518, 5.159, 21.596], [6.684, 3.814, 19.865], [1.517, 10.408, 21.599], [5.017, 5.159, 21.597], [5.017, 2.434, 21.793], [6.903, 9.091, 19.229], [5.017, 3.906, 23.18], [6.766, 6.57, 22.08], [0.264, 0.182, 17.554], [0.768, 3.828, 18.595], [-0.288, 6.009, 19.969], [1.517, 2.433, 21.791], [6.625, 1.083, 19.904], [3.266, 2.758, 23.606], [3.266, 1.319, 22.082], [5.036, 5.187, 19.488], [6.767, 8.007, 23.607], [1.515, 5.159, 21.597], [1.516, 9.155, 23.181], [3.454, 3.805, 19.48], [9.115, 7.256, 15.161], [-0.235, 6.569, 22.079], [5.017, 9.155, 23.182], [-0.235, 1.319, 22.08], [1.516, 7.685, 21.789], [3.266, 10.449, 23.557], [1.883, 1.584, 18.132], [0.272, 5.045, 15.991], [1.471, 10.407, 19.438], [2.94, 9.197, 18.722], [6.765, 1.319, 22.082], [3.266, 6.57, 22.079], [5.094, 10.337, 19.341], [6.371, 6.671, 16.121], [4.231, 4.669, 12.536], [4.256, 6.394, 17.787], [3.334, 2.87, 15.239], [6.193, 5.046, 12.184], [3.468, 7.581, 13.608], [3.375, 7.35, 15.377], [3.367, 3.505, 16.892], [5.172, 7.738, 13.283], [6.951, 1.852, 15.89], [8.41, 1.084, 18.091], [9.532, 10.027, 15.184], [10.121, 2.435, 15.975], [5.897, 9.082, 12.01], [8.601, 1.576, 14.73], [3.371, 2.428, 18.398], [6.962, 9.239, 15.538], [3.722, 1.202, 15.196], [8.36, 8.692, 14.652], [5.472, 0.384, 15.836], [9.738, 3.841, 13.953], [4.423, 4.166, 14.639]]}, "run_times": ["melt and quench of 2 cells with the learned potential PET-MAD, 64 runs (166 atoms): 2,093 to 8,731 s each on 4 vCPUs (AMD EPYC, Intel Xeon).", "r²SCAN relaxation, 128 runs (166 atoms): 123 to 1,197 s each on 16 vCPUs (AMD EPYC, Intel Xeon).", "HSE06 single point, 4 runs (166 atoms): 577 to 977 s each on 16 vCPUs (AMD EPYC, Intel Xeon)."]}